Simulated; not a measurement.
{"formula": "C6H6BiCl4N3", "space_group": "P-1", "property": "effective masses", "method": {"name": "r²SCAN+rVV10 without spin–orbit coupling or phonons, as the bare bands' conductivity masses, averaged over each edge's carriers at 300 K", "program": "The DFT code and BoltzTraP2 26.3.1"}, "notes": ["A carrier's mass is the harmonic mean over directions.", "The distance to the next band is the least at one k-point, among the states within 0.1 eV of the edge.", "Spin–orbit coupling on its heavy atoms can change the masses markedly.", "Values are capped at 50 mₑ. A heavier mass is only rough, and the interpolation's noise can make it far too light.", "Coordinates of k are in the reciprocal axes of the conventional cell."], "caution": "Some of these results are doubtful; see the notes after them.", "structure": {"cell": {"a": 7.289, "b": 8.014, "c": 10.21, "alpha": 83.65, "beta": 79.38, "gamma": 84.69}, "sites": [["Bi", "2i", 0.2155, 0.0814, 0.0887], ["C", "2i", 0.1753, 0.3673, 0.639], ["C", "2i", 0.2025, 0.3987, 0.498], ["C", "2i", 0.2178, 0.4801, 0.7199], ["C", "2i", 0.2722, 0.5451, 0.4313], ["C", "2i", 0.2905, 0.6271, 0.6526], ["C", "2i", 0.3158, 0.6592, 0.5126], ["N", "2i", 0.3549, 0.7634, 0.6937], ["N", "2i", 0.3908, 0.8114, 0.4864], ["N", "2i", 0.415, 0.8733, 0.5945], ["H", "2i", 0.1182, 0.2504, 0.6848], ["H", "2i", 0.1651, 0.3048, 0.4405], ["H", "2i", 0.1966, 0.4568, 0.8279], ["H", "2i", 0.2914, 0.5697, 0.3233], ["H", "2i", 0.3598, 0.7886, 0.7886], ["H", "2i", 0.4323, 0.8778, 0.3957], ["Cl", "2i", 0.0545, 0.0298, 0.3315], ["Cl", "2i", 0.0936, 0.7702, 1.0002], ["Cl", "2i", 0.3267, 0.3624, 0.1187], ["Cl", "2i", 0.4707, 0.0934, 0.8289]], "relaxed_in": "r²SCAN+rVV10", "starting_structure": "a measured one from the Crystallography Open Database"}, "values": {"electron_mass_mₑ": 8.1, "electron_masses_by_direction_mₑ": {"along [1−10]": 5.2, "at 7° from [110]": 5.6, "normal to the ab plane": "over 50"}, "electron_density_of_states_mass_mₑ": 7.6, "effective_density_of_conduction_states_at_300_K_per_cm3": 5.2e+20, "conduction_bottom_at": "zone-boundary point k = (0.5, 0, 0)", "distance_to_the_next_conduction_band_eV": 0.06, "hole_mass_mₑ": 6.5, "hole_masses_by_direction_mₑ": {"at 4° from [01−1]": 2.7, "at 5° from the normal to the bc plane": 16, "at 17° from [011]": 30}, "hole_density_of_states_mass_mₑ": 6.9, "effective_density_of_valence_states_at_300_K_per_cm3": 4.6e+20, "valence_top_at": "zone-boundary point k = (0, 0.5, 0.5)", "distance_to_the_next_valence_band_eV": 0.05}, "ground_state": {"method": "r²SCAN+rVV10", "program": "dft", "energy_above_hull_meV_per_atom": 212, "magnetic_order": "none"}, "notes_on_the_results": {"notes": ["Electrons, whose edge lies at the zone-boundary point k = (0.5, 0, 0): 5.25 mₑ along [1−10], 5.63 at 7° from [110] and 2900 normal to the ab plane, with a harmonic mean of 8.14. Their density-of-states mass, with all bands and valleys, is 7.58 mₑ. At the edge's own wavevector, the next band lies 0.33 eV higher. Among the states within 0.1 eV of the edge, that vertical distance falls to about 0.06 eV.", "The remaining notes are on the crystal's structure and ground state.", "Spin–orbit coupling narrows the gap in r²SCAN+rVV10 little, if at all. In our tests on such compounds of Pb, Bi or Po, that gap was typically 20 to 30% narrower than HSE06's, which may itself be too wide."], "on_the_method": {"known_error": "We have no test on bands as narrow as its electrons' and holes', whose masses depend strongly on the functional, and whose real carriers often hop as small polarons."}}, "run_times": {"this_property": ["r²SCAN+rVV10 single point with band energies, 5 runs (40 atoms, 18 k-points): from 14 s (bands at 50 k-points) to 34 s (bands at 320 k-points) on 16 vCPUs (AMD EPYC), summing to 2.1 min.", "BoltzTraP2, band interpolation and Boltzmann transport (40 atoms, 6 bands, 491 irreducible k-points): 7 s on 4 vCPUs (AMD EPYC).", "Together these used 35 vCPU-minutes."]}}